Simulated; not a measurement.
{"fragment": "Ti(N(CH3)2)3Cp", "formula": "TiC11H23N3", "covered_by": "(Cp)*, 5 in the cell, or 2.8 a nm²", "abbreviations": {"Cp": "cyclopentadienyl, C5H5"}, "face": "C54-TiSi₂(111)", "about": "Part of a network of reactions for the thermal atomic layer deposition of TiSi2 on itself. The slab was cut from the crystal at rev-vdW-DF2's lattice (a = 4.805, b = 8.267, c = 8.541 Å), and is 6.9 Å thick, with its lowest 42% of atoms held and Si outermost. In rev-vdW-DF2 it had the lowest surface energy of 26 endings of 9 low-index faces that aren't polar, each in its smallest cell, at chemical potentials midway between those of the film's equilibria with its two neighbouring solids. In rev-vdW-DF2's tests of this slab with Cl, CO and an adatom, a finer k-mesh than the energies' moved an energy of adsorption by up to 0.01 eV (1.1%), a wider cell (where the site was the same) by 0.006 eV (0.5%), and more held layers by 0.04 eV (3.5%), where the percentages are of those energies' mean size. The film is taken to be this form of the crystal, though it may grow in another, or be amorphous.", "method": "Plane-wave PAW DFT in our DFT code. rev-vdW-DF2 made the structures and vibrations, from starts that learned potentials proposed, and r²SCAN+rVV10, optB88-vdW and RPBE are single points on those structures. optB88-vdW is close kin to rev-vdW-DF2, so their agreement shows little. RPBE has no dispersion, so it binds large fragments too weakly, to the slab and to each other. A star marks what is adsorbed. Energies are electronic, with no zero-point energy unless they say so. PET-MAD ran with D3 dispersion. The slab is Ti32Si64, with its lowest 40 atoms held, in a cell of 1.82 nm² by 30 Å, with a dipole correction. Its k-mesh is 2×2 shifted for structures and 2×2 shifted for energies, which are extrapolated from a Gaussian smearing of 0.2 eV. Each energy had a search for lower electronic states. rev-vdW-DF2's also tested for a magnet, and the other methods have spin only where it found one. In a bond or a structure the slab's atoms are marked (s) and the layer's (l), and z is from the slab's highest atom under the layer alone. Atoms count as bonded within 1.22 times the sum of their covalent radii plus 0.1 Å, and hollows of different stacking aren't told apart. Wavenumbers are with the slab held still, so by the reduced mass the stretch of a bond to one of its atoms is too low, by up to about half where that atom is much the lighter. The layer is held still too, so the stretch of a heavy atom's bond to one of its light atoms can be several times too low. The layer's copies are spectators, and whatever the equation names is added to them. Every structure has that same count, which stay whole on the slab but are arranged anew, and its energy is taken against the layer alone, as its own search arranged it, which needn't be the lowest way. What is added can squeeze the spectators into the rest of a small cell, which can cost more than on a wide face at this coverage. Only a metal atom that is added, bare or in a complex, may bond to spectators, and not if one of its ligands is their like. Any other bond to one counts as another species, and so as another step. Whether such a layer would form, or last at a process's temperature, isn't tested here.", "the_layer_alone_in_rev-vdW-DF2": {"copies_by_their_bonds": {"C to 1 Si": 5}}, "known_errors": ["Against 9 binding energies of H, O and small molecules on Ru, Rh and Ir, derived from measurements, the mean absolute error was 0.33 eV (29% of the mean size) in rev-vdW-DF2, 0.49 (43%) in r²SCAN+rVV10, 0.33 (29%) in optB88-vdW and 0.29 (25%) in RPBE. In rev-vdW-DF2, all of them were too strong. RPBE's error is mostly that of NH₃ and two alkanes, which it binds too weakly or not at all. In rev-vdW-DF2, 7 differences between them of over 0.2 eV (0.61 on average) were 25% off, and 100% had the right sign. So rev-vdW-DF2 missed our pass mark (0.2 eV and 25%, with differences under 50% off and 85% right in sign). Trends between faces are barely tested. No measured case had a halogen, a precursor or a large ligand, or was on Mo or a compound.", "In all 26 whole reactions that were checked against tabulated enthalpies (of metal halides, carbonyls and RuO₄), all four methods put the way from the gaseous precursor to the film too far uphill, by a mean 1.6 to 1.9 eV a molecule (47% to 57% of the mean size). Their spread doesn't show this error, and how it's shared among the steps is unknown.", "That check is of clean faces. Among spectators only two values were checked, water's binding among O on Ru and CO's barrier to burning among O on Rh (with 0.44 of a layer, against the measured 0.5), and the mean absolute error was 0.18 eV (20% of the mean size) in rev-vdW-DF2, 0.33 (37%) in r²SCAN+rVV10, 0.18 (21%) in optB88-vdW and 0.27 (30%) in RPBE. These are too few for a pass.", "A lower arrangement may exist. A fragment that is no step's reactant has seldom had such a start.", "Of 161 random states and tops on covered faces, a search twice as long from another seed found one lower by over 0.1 eV for 29 (18%), by 1.12 eV at most, and only a higher one for 25. It found one for 1 of the 2 that had none.", "In 14 random cases with no spin in the narrower cells, VASP's r²SCAN+rVV10 gave the saddles' heights over their two ends within 0.008 eV of this program's on average (1.0% of their mean size), and 0.04 eV at worst."], "search": "The learned potential PET-MAD relaxed 56 starts, and then 32 changes to the lowest. The starts brought the free molecule down onto the layer or into a hole in it, or took its poses from the clean face, so a lower form may lie behind a barrier. Some were set aside, as a spectator rose out of contact with the slab (5 starts); one of the slab's atoms left its site (1 start). Another learned potential relaxed the lowest again. DFT relaxed 4 of the proposed structures.", "reaction": "Ti(N(CH3)2)3Cp(g) → Ti(N(CH3)2)3(Cp)*", "its_energy_eV": {"covered": {"rev-vdW-DF2": -0.69, "r²SCAN+rVV10": -0.76, "optB88-vdW": -0.95, "RPBE": 0.51, "range": "1.46 eV, 201% of their mean size (0.26 eV without RPBE)", "signs": "differ, but only by RPBE's"}, "clean": {"rev-vdW-DF2": -1.24, "r²SCAN+rVV10": -1.36, "optB88-vdW": -1.38, "RPBE": 0.48}}, "rise_from_the_clean_face_eV": {"rev-vdW-DF2": 0.55, "r²SCAN+rVV10": 0.59, "optB88-vdW": 0.42, "RPBE": 0.03, "range": "0.56 eV, 141% of their mean size (0.17 eV without RPBE)", "signs": "too near zero to tell"}, "in_rev-vdW-DF2": {"bonded": "it lies clear of the slab", "bonded_on_the_clean_face": "N to 1 Si", "bonds_to_the_slab_Å": "none, and the nearest contact is 3.48 Å", "own_bonds_Å": {"Ti1–N6": 1.94, "C2–N6": 1.46, "N6–C7": 1.45, "Ti1–N15": 1.94, "C11–N15": 1.45, "N15–C16": 1.45, "Ti1–N24": 1.93, "C20–N24": 1.45, "N24–C25": 1.45, "Ti1–C29": 2.46, "Ti1–C31": 2.47, "C29–C31": 1.42, "Ti1–C33": 2.46, "C31–C33": 1.42, "Ti1–C35": 2.44, "C33–C35": 1.41, "Ti1–C37": 2.44, "C29–C37": 1.42, "C35–C37": 1.42}, "bader_charge_e": -0.0, "bader_charges_e": {"Ti1": 1.9, "C2": 0.34, "N6": -1.09, "C7": 0.34, "C11": 0.34, "N15": -1.09, "C16": 0.35, "C20": 0.34, "N24": -1.09, "C25": 0.35, "C29": -0.14, "C31": -0.15, "C33": -0.13, "C35": -0.14, "C37": -0.15}, "work_function_eV": {"the_layer_alone": 4.34, "with_it": 4.18}, "wavenumbers_cm-1": "25 30 31 36 41 52 62 67 68 84 95 104 133 135 141 195 197 197 201 212 221 228 238 240 253 262 282 327 337 343 371 379 394 547 557 561 601 605 763 769 779 833 835 864 876 948 951 962 1008 1012 1029 1035 1037 1051 1055 1056 1058 1059 1104 1107 1108 1129 1132 1141 1143 1220 1224 1226 1249 1361 1362 1373 1378 1380 1397 1403 1405 1421 1422 1426 1428 1431 1433 1434 1435 1437 1439 1441 1447 1450 1454 2833 2842 2843 2848 2848 2856 2870 2874 2875 2878 2882 2884 2996 2999 3029 3033 3035 3039 3122 3124 3136 3147 3153", "to_the_nearest_spectators_Å": ["H13–H(l) 2.39", "H38–H(l) 2.42", "H32–H(l) 2.70"], "structure_Å": "Ti1 0.00 0.00 6.08; C2 -2.92 -0.68 5.91; H3 -3.70 -0.30 6.60; H4 -3.41 -0.92 4.95; H5 -2.50 -1.60 6.34; N6 -1.87 0.32 5.72; C7 -2.45 1.53 5.18; H8 -3.25 1.93 5.84; H9 -1.70 2.33 5.07; H10 -2.92 1.36 4.19; C11 -0.12 -2.85 5.29; H12 0.84 -3.34 5.02; H13 -0.52 -2.35 4.39; H14 -0.83 -3.66 5.55; N15 0.02 -1.91 6.39; C16 0.33 -2.60 7.62; H17 1.29 -3.15 7.56; H18 -0.45 -3.36 7.86; H19 0.38 -1.90 8.46; C20 1.42 0.63 8.63; H21 2.21 0.10 8.08; H22 1.78 1.67 8.83; H23 1.31 0.14 9.61; N24 0.17 0.63 7.90; C25 -0.88 1.25 8.69; H26 -1.83 1.23 8.15; H27 -0.64 2.31 8.93; H28 -1.02 0.73 9.66; C29 0.47 0.98 3.87; H30 -0.37 1.12 3.20; C31 0.94 1.91 4.83; H32 0.55 2.91 5.01; C33 2.01 1.31 5.54; H34 2.58 1.77 6.34; C35 2.20 0.01 5.03; H36 2.94 -0.72 5.37; C37 1.25 -0.20 4.00; H38 1.14 -1.11 3.41; H(l) 0.27 -3.04 2.25; H(l) -0.59 -0.93 1.72; H(l) -0.23 3.84 2.60"}, "notes": ["Ti(N(CH3)2)3(Cp)* is bound differently on the clean face (N to 1 Si), so the two faces' values are of unlike states."], "run_times": ["a search for a fragment's layers with the learned potential PET-MAD (216 atoms): 9,488 s on 16 vCPUs (AMD EPYC).", "anneals by molecular dynamics, and relaxations with a learned potential, and not DFT (146 atoms): 116 s on one shared H100.", "relaxations with a learned potential, and not DFT, 2 runs (146 to 184 atoms): 2 s each on one shared H100.", "rev-vdW-DF2 relaxation of a slab in our DFT code, 8 runs (146 to 184 atoms): 328 to 700 s each on 16 vCPUs (AMD EPYC, Intel Xeon).", "rev-vdW-DF2 single point on a slab in our DFT code, with a search for lower electronic states, 4 runs (146 to 184 atoms): 62 to 496 s each on 16 vCPUs (Intel Xeon).", "a search for a fragment's poses with the learned potential PET-MAD (134 atoms): 1,696 s on 16 vCPUs (AMD EPYC).", "a search for a fragment's poses among spectators with the learned potential PET-MAD (184 atoms): 1,998 s on 16 vCPUs (Intel Xeon).", "r²SCAN+rVV10 single point on a slab in our DFT code, with a search for lower electronic states, 2 runs (146 to 184 atoms): 180 to 418 s each on 16 vCPUs (AMD EPYC, Intel Xeon).", "optB88-vdW single point on a slab in our DFT code, with a search for lower electronic states, 2 runs (146 to 184 atoms): 60 to 71 s each on 16 vCPUs (AMD EPYC, Intel Xeon).", "RPBE single point on a slab in our DFT code, with a search for lower electronic states, 2 runs (146 to 184 atoms): 35 to 54 s each on 16 vCPUs (AMD EPYC, Intel Xeon).", "rev-vdW-DF2 force constants of an adsorbate by finite differences in our DFT code, 7 runs (184 atoms): 764 to 2,400 s each on 16 vCPUs (AMD EPYC, Intel Xeon)."]}